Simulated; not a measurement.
{"formula": "K3H2Br", "space_group": "P-3m1", "property": "effective masses", "method": {"name": "r²SCAN+rVV10 without spin–orbit coupling or phonons, as the bare bands' conductivity masses, averaged over each edge's carriers at 300 K", "program": "The DFT code and BoltzTraP2 26.3.1", "known_error": "We have no test on bands as narrow as its holes', whose masses depend strongly on the functional, and whose real carriers often hop as small polarons, while in our tests the electrons' masses of 12 semiconductors were 8% off HSE06's."}, "notes": ["A carrier's mass is the harmonic mean over directions.", "The distance to the next band is the least at one k-point, among the states within 0.1 eV of the edge.", "Spin–orbit coupling splits a degenerate valence top, and can make the holes' density-of-states mass lighter.", "The remaining notes are on the crystal's structure and ground state.", "The gap in r²SCAN+rVV10 is typically 20 to 30% too narrow, by our tests."], "structure": {"cell": {"a": 4.216, "c": 10.39}, "sites": [["K", "1a", 0, 0, 0], ["K", "2d", "1/3", "2/3", 0.3006], ["H", "2d", "1/3", "2/3", 0.8499], ["Br", "1b", 0, 0, 0.5]], "relaxed_in": "r²SCAN+rVV10", "starting_structure": "a calculated one from the Open Quantum Materials Database"}, "values": {"electron_mass_mₑ": 0.55, "electron_masses_by_direction_mₑ": {"in the ab plane": 0.63, "along c": 0.43}, "electron_density_of_states_mass_mₑ": 0.71, "effective_density_of_conduction_states_at_300_K_per_cm3": 1.5e+19, "conduction_bottom_at": "Γ", "distance_to_the_next_conduction_band_eV": 1.19, "hole_mass_mₑ": 12, "hole_masses_by_direction_mₑ": {"in the ab plane": 8.6, "along c": 49}, "hole_density_of_states_mass_mₑ": 28, "effective_density_of_valence_states_at_300_K_per_cm3": 3.8e+21, "valence_top_at": "K", "distance_to_the_next_valence_band_eV": 0.0}, "ground_state": {"method": "r²SCAN+rVV10", "program": "dft", "energy_above_hull_meV_per_atom": 26, "magnetic_order": "none"}, "notes_on_the_results": {"notes": ["Two bands meet at the valence top, to within 5 meV."]}, "run_times": {"this_property": ["r²SCAN+rVV10 single point with band energies, 2 runs (6 atoms, 72 k-points): 7 s (bands at 1 k-point) and 10 s (bands at 50 k-points) on 4 vCPUs (Intel Xeon).", "r²SCAN+rVV10 single point with band energies, 4 runs (6 atoms, 72 k-points): from 5 s (bands at 263 k-points) to 8 s (bands at 320 k-points) on 16 vCPUs (Intel Xeon), summing to 25 s.", "BoltzTraP2, band interpolation and Boltzmann transport (6 atoms, 3 bands, 518 irreducible k-points): 8 s on 4 vCPUs (AMD EPYC).", "Together these used 8.3 vCPU-minutes."]}}